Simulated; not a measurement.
{"formula": "Li2IBr", "space_group": "P3m1", "property": "band gap", "method": {"name": "HSE06, without phonons or spin–orbit coupling, but for the values that name the coupling", "program": "dft"}, "notes": ["The change that spin–orbit coupling makes to the gap is from HSE06 made self-consistent with it."], "structure": {"cell": {"a": 4.325, "c": 6.963}, "sites": [["Li", "1a", 0, 0, 0], ["Li", "1b", "1/3", "2/3", 0.4524], ["I", "1a", 0, 0, 0.6005], ["Br", "1b", "1/3", "2/3", 0.0937]], "relaxed_in": "r²SCAN+rVV10", "starting_structure": "a calculated one from the Materials Project"}, "values": {"band_gap_eV": 5.17, "gap_type": "direct", "valence_top_at": "Γ", "conduction_bottom_at": "Γ", "least_direct_gap_eV": 5.17, "band_gap_with_spin_orbit_eV": 4.8, "least_direct_gap_with_spin_orbit_eV": 4.8}, "ground_state": {"method": "r²SCAN+rVV10", "program": "dft", "energy_above_hull_meV_per_atom": 19, "band_gap_eV": 4.66, "band_gap_with_spin_orbit_eV": 4.33, "magnetic_order": "none"}, "notes_on_the_results": {"on_the_method": {"known_error": "In our tests on ten ionic halides to which it gave 4 to 6 eV, HSE06 was 1.1 to 2.6 eV narrower than the measured band gap."}}, "run_times": {"this_property": ["HSE06 single point with band energies (4 atoms, 75 k-points, bands at 1 k-point): 7 s on 16 vCPUs (Intel Xeon).", "HSE06 single point (4 atoms, 36 k-points): 4 s on 16 vCPUs (Intel Xeon).", "HSE06+SOC single point (4 atoms, 36 k-points): 17 s on 16 vCPUs (Intel Xeon).", "Together these used 7.5 vCPU-minutes."]}}